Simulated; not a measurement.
{"formula": "LaRh2", "space_group": "Fd-3m", "property": "relaxed structure and ground state", "method": {"name": "optB86b-vdW", "program": "VASP 6.6.1", "in_general": "The crystal is relaxed with density functional theory in VASP, a plane-wave PAW code, using optB86b-vdW, a nonlocal van der Waals functional, with spin. DFT starts from a learned potential's guess (PET-MAD or PET-OMat) where that lies near the starting structure, and from the starting structure too where the guess goes far. A few collinear magnetic orders are tried wherever a moment survives, and the relaxation keeps the starting symmetry unless such an order lowers it. All this is at 0 K, for perfectly ordered crystals, without zero-point energy, spin–orbit coupling or a Hubbard U. VASP gives the energies, forces and stresses, and our own optimiser moves the atoms and the cell, with the stress corrected for the finite cutoff."}, "structure": {"origin_choice": 2, "cell": {"a": 7.634}, "sites": [["La", "8a", 0.125, 0.125, 0.125], ["Rh", "16d", 0.5, 0.5, 0.5]], "relaxed_in": "optB86b-vdW", "starting_structure": "a measured one from the Crystallography Open Database", "before_relaxation": {"space_group": "Fd-3m", "origin_choice": 2, "cell": {"a": 7.628}, "sites": [["La", "8a", 0.125, 0.125, 0.125], ["Rh", "16d", 0.5, 0.5, 0.5]]}}, "values": {"volume_Å3_per_atom": 18.53, "density_g_per_cm3": 10.29, "formation_energy_eV_per_atom": -0.704, "band_gap_eV": 0.0, "magnetic_order": "none"}, "measured": ["Measured at an unlisted temperature: a = 7.628 Å (Transactions of the Metallurgical Society of AIME 245, 1561, 1969; COD 1539384). The relaxed volume is 0.2% larger."], "notes_on_the_results": {"notes": ["Relaxed LaRh₂: space group Fd-3m, 6 atoms in the primitive cell, 18.53 Å³ per atom, 10.29 g/cm³", "Neighbours: La has 12 Rh at 3.16 Å and 4 La at 3.31 Å. Rh has 6 Rh at 2.70 Å and 6 La at 3.16 Å [icosahedron].", "Formation energy: −0.704 eV per atom, from double hcp La (space group P6_3/mmc) and fcc Rh (space group Fm-3m).", "Magnetism: no moments. No lower state came from starting with parallel spins.", "Band gap (optB86b-vdW): none, so it is a metal. The density of states at the Fermi level, averaged over about 0.1 eV, is 0.46 per eV per atom."]}, "run_times": {"this_calculation": ["The learned potential PET-MAD, first guess at the structure, which DFT may not use (6 atoms): 12 s on 4 vCPUs (AMD EPYC).", "VASP, optB86b-vdW single point, 4 runs (6 atoms): from 48 s (6×6×6 k-mesh, light settings) to 69 s (432 k-points) on 16 vCPUs, summing to 4.2 min.", "The learned potential PET-OMat, finite-difference Hessian to precondition DFT's relaxation (6 atoms): 8 s on 4 vCPUs (AMD EPYC).", "VASP, optB86b-vdW relaxation (6 atoms, 6×6×6 k-mesh, 4 steps): 2.9 min on 16 vCPUs (AMD EPYC).", "VASP, optB86b-vdW single point with band energies (6 atoms, 432 k-points, bands at 45 k-points): 93 s on 16 vCPUs (AMD EPYC).", "Together these used 2.3 vCPU-hours."]}}